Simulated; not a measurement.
{"title": "Later ligand exchange, on amorphous SiO₂ with 4.1 OH per nm²: first BBr₃ binds at O–H and loses Br as HBr; and in this step the grafted group loses Br as HBr to another O–H", "sort": "later ligand exchange", "process": "Steps of this sort occur in a precursor's half-cycle of atomic layer deposition. These molecules and this surface are one of many combinations that were calculated for comparison, and need not be a working process.", "equation": "O–H* + O–BBr₂* → (O)₂BBr* + HBr", "notation": "A star marks what is bound to the surface. The atoms before a grafted atom count the surface's hydrogens that its ligands have taken, and it may be bonded to more.", "surface": "amorphous SiO₂ with 4.1 OH per nm², carrying the product of O–H* + BBr₃ → O–BBr₂* + HBr. Its B atom is bonded to one O of the face's own", "molecules": ["BBr₃, boron tribromide", "HBr, hydrogen bromide"], "series": [{"series": "on amorphous SiO₂ with 4.1 OH per nm²: first MBr₃ binds at O–H and loses Br as HBr; and in this step the grafted group loses Br as HBr to another O–H", "what_changes": "the central atom M", "here": "B"}, {"series": "on amorphous SiO₂ with 4.1 OH per nm²: first BL₃ binds at O–H and loses L as HL; and in this step the grafted group loses L as HL to another O–H", "what_changes": "the ligand L", "here": "Br"}], "method": {"slab": "The slab was cut from a glass that the learned potential PET-MAD-S 1.6 quenched from the melt, and that r²SCAN+rVV10 relaxed to zero stress. Its lower part is held, and the cut bonds there are capped with H or OH. That potential chose which silanols to condense, and annealed the top, and r²SCAN+rVV10 then chose among several forms. This is one patch of 1.5 nm² of one glass, whose sites differ from each other and from other patches'. It has strained small rings, and hollows about 5 Å deep. The first exchange was kept to silanols with another Si's within 3.2 Å, so that a second is in reach. For this record DFT relaxed all but the 34 held atoms of the slab's 103 (BSi₂₉H₁₁O₆₀Br₂), in a periodic cell of 12.05 by 12.04 Å at 91° (1.45 nm²) that is 25 Å high. Any DFT that went into making the slab beforehand, as for its lattice constants, was done in our DFT code, another plane-wave PAW code.", "dft": "Plane-wave PAW DFT in VASP 6.6.1, with a cutoff of 500 eV, the Γ point alone, Gaussian smearing of 0.01 eV and a dipole correction. Each gas is one molecule in a box, at the same cutoff. The PAW datasets are VASP's B_GW, Br_GW, H_GW, O_GW_new and Si, whose projectors are applied in real space on slabs. Structures were converged on r²SCAN+rVV10's own forces, to 0.03 eV/Å unless a doubt says otherwise, by our optimiser, in which a learned potential only chooses the next point. Each energy is then a single point from a fresh start, with its total moment held at a whole number. Where a closed shell on a slab had orbitals that polarise easily, or a narrow gap, a start with opposed moments was tried too, and a triplet if that won, if the gap was narrow or, in r²SCAN+rVV10, if one atom had filled and empty levels close together. A molecule with a small gap was tried at other total moments. Other methods began from r²SCAN+rVV10's moments, and on a slab kept an open shell's total. The lowest state is given, and that search can miss a lower one. The values in HSE06-D3(BJ), rev-vdW-DF2 and RPBE are such single points on r²SCAN+rVV10's structures, and not those methods' own minima or saddles. RPBE has no dispersion term, so can put a state that dispersion binds, as it does a large adsorbed molecule, far too high. Short launches in RPBE start each run, seed its spins, and print the charges of r²SCAN+rVV10's orbitals, which they then hold still. Their energies and forces, of which VASP can warn, aren't used.", "search": "Paths were searched with the potential PET-MAD (PET-MAD-S 1.6, learned from r²SCAN without spin), with D3(BJ) added. From 10 choices of reacting atoms it relaxed 197 poses with the bonds half made, tried to climb from 32 of them to saddles, and drove the bonds from 20 other starts, and found 38 paths, repeats included. The choices were of these sorts: at an OH bonded to one Si, with that group's own hydrogen; at an OH bonded to one Si, with the proton of a neighbour, an OH bonded to one Si. A second learned potential made 159 further searches for saddles. The path that is given began as the second potential's proposal. 5 of the lowest paths were then tried in DFT. The record gives one that runs downhill from the gas if there is one, and otherwise the lowest, preferring those without side reactions. Each saddle has a negative curvature in DFT, and was followed down on both sides. A lower path, or another reaction altogether, may exist.", "clusters": "A value “on a cluster” is the slab's in HSE06-D3(BJ), plus the named method's less HSE06-D3(BJ)'s on H9BBr2O3Si2, which is cut from each structure around the reacting atoms, with H on its 7 cut bonds. A gas is its own cluster. Those runs are PySCF's, all-electron and scalar-relativistic (X2C), with density fitting and no counterpoise correction. The functionals are in x2c-TZVPPall with added diffuse functions, and the VV10 and rVV10 terms are evaluated on densities that were converged without them. CCSD(T) is on restricted Hartree–Fock orbitals in x2c-TZVPPall, with a frozen core, and without the empty natural orbitals that MP2 and HSE06 hardly fill. MP2 adds those orbitals and the step to x2c-QZVPPall with diffuse functions, without extrapolating. Whatever the cluster leaves out, such as most of a molecule's binding by dispersion, stays the hybrid's. As a test of the cut, the change from r²SCAN+rVV10 to HSE06-D3(BJ) in the barrier differs by 0.01 eV between cluster and slab, or 4% of that value. In six other cases, ωB97M-V's values on a cluster lay a mean 0.07 eV (6%) from its values on the whole slab in our DFT code, mostly binding more, and 0.19 eV (25%) for one adsorption.", "zero_point_terms": "They are harmonic, from the vibrations of 10 atoms at and around the reacting bonds, with all the others held. Each is for r²SCAN+rVV10's own states, and needn't suit a method whose value is between others. DFT's are from central differences of 0.03 Å, which soften the turning of an X–H, so that a free H₂'s or HF's reads up to about 200i cm⁻¹. "}, "known_errors": ["This sort of step missed our check against measurements. Against 4 measured apparent activation energies, of silanes with silica's OH and of water with Al–CH₃, with zero-point terms added, r²SCAN+rVV10 was off by 0.27 eV on average (31% of their mean size), and too low in 2. On the same structures the error was 0.26 eV (30%) in HSE06-D3(BJ), 0.28 eV (33%) in rev-vdW-DF2, 0.48 eV (56%) in RPBE. Of 5 differences over 0.3 eV between those cases, r²SCAN+rVV10 had the right sign in 3, and was off by 0.45 eV (55%) on average. One reference was measured in supercritical CO₂, and one is our slope through two measured rates. No barrier of a metal precursor, or on a nitride, was checked. As a rough test of energies, one molecule's ligand exchanges in r²SCAN+rVV10 released this share of a whole cycle's measured heat, which includes the film's condensation: 72% for Al₂O₃. These checks, and any counts of repeated searches, are from calculations in our DFT code, another code. On our DFT code's structures for 81 cases, VASP's barriers and energies differed from that code's by a mean 0.016 eV in r²SCAN+rVV10 (1.4% of their mean size), by 0.009 eV or less in HSE06-D3(BJ) and RPBE (under 1%), and by 0.031 eV in rev-vdW-DF2 (3%). In the 38 quickest of 64 cases that were repeated whole, r²SCAN+rVV10's values differed by a median 0.013 eV (1%). But three of those searches ended with another path or site, and had values up to fourfold, or 1.5 eV, apart.", "In 97 random steps of this kind, searched with one potential, a second search with twice the tries found a path more than 0.1 eV lower, or one with no barrier, in 16, where barriers averaged 0.9 eV. Three slower ones hadn't ended, and neither search can find a mechanism that wasn't among its routes.", "In our DFT code, a finer k-mesh moved barriers and reaction energies by under 0.01 eV on average (under 1%), and by 0.17 eV at most.", "Energies are electronic ones, extrapolated to no smearing, with no zero-point, thermal or entropy terms and no spin–orbit coupling. They hold for this slab and coverage, and the slab's size wasn't varied for this case."], "reacting_bonds": {"site_and_mechanism": "at an OH bonded to one Si, with the proton of a neighbour, an OH bonded to one Si", "bonds_to_form": ["H99–Br102", "B101–O96"], "bonds_to_break": ["O98–H99"], "pairs_that_the_search_drew_together": ["H97–O98"], "bonds_free_to_break_or_stay": ["B101–Br102", "O96–H97"]}, "outcome": "Two saddles were found on the path.", "values": [{"quantity": "barrier", "definition": "The energy of saddle 2 less that of intermediate 1. It's the path's largest rise from a minimum to a later saddle. In RPBE, another of the path's saddles or minima gives a larger value, which is the one given.", "eV": {"r²SCAN+rVV10": 0.4, "CCSD(T) on a cluster": 0.57, "HSE06-D3(BJ)": 0.48, "rev-vdW-DF2": 0.37, "RPBE": 0.5, "ωB97M-V on a cluster": 0.55}, "agreement": "The slab's 3 methods with dispersion span 0.11 eV, or 27% of r²SCAN+rVV10's value.", "zero_point_term_to_add_eV": {"r²SCAN+rVV10": -0.11}}, {"quantity": "reverse barrier", "definition": "The energy of saddle 2 less that of the path's end. It's the largest such rise on the way back from the path's end.", "eV": {"r²SCAN+rVV10": 0.56, "CCSD(T) on a cluster": 0.82, "HSE06-D3(BJ)": 0.64, "rev-vdW-DF2": 0.53, "RPBE": 0.71, "ωB97M-V on a cluster": 0.78}, "agreement": "The slab's 3 methods with dispersion span 0.11 eV, or 20% of r²SCAN+rVV10's value.", "zero_point_term_to_add_eV": {"r²SCAN+rVV10": -0.04}}, {"quantity": "reaction energy", "definition": "The energy of the products apart less that of the surface before the step. It's negative where the step releases energy. The surface after was relaxed from this path's end, and may not be in its lowest form.", "eV": {"r²SCAN+rVV10": 0.01, "CCSD(T) on a cluster": -0.06, "HSE06-D3(BJ)": 0.06, "rev-vdW-DF2": -0.01, "RPBE": -0.28, "ωB97M-V on a cluster": -0.03}, "agreement": "The slab's 3 methods with dispersion lie on both sides of zero, and span 0.07 eV.", "zero_point_term_to_add_eV": {"r²SCAN+rVV10": -0.11}}, {"quantity": "reaction energy before anything leaves", "definition": "The energy of the path's end less that of the surface before the step.", "eV": {"r²SCAN+rVV10": -0.23, "CCSD(T) on a cluster": -0.28, "HSE06-D3(BJ)": -0.2, "rev-vdW-DF2": -0.22, "RPBE": -0.21, "ωB97M-V on a cluster": -0.26}, "agreement": "The slab's 3 methods with dispersion agree on the sign, and span 0.03 eV, or 13% of r²SCAN+rVV10's value. RPBE, without dispersion, has the same sign as r²SCAN+rVV10.", "zero_point_term_to_add_eV": {"r²SCAN+rVV10": -0.07}}, {"quantity": "desorption energy of what leaves", "definition": "The energy of the products apart less that of the path's end. It includes the surface's relaxation afterwards, and no barrier to it was searched for.", "eV": {"r²SCAN+rVV10": 0.25, "CCSD(T) on a cluster": 0.22, "HSE06-D3(BJ)": 0.26, "rev-vdW-DF2": 0.21, "RPBE": -0.07, "ωB97M-V on a cluster": 0.23}, "agreement": "The slab's 3 methods with dispersion agree on the sign, and span 0.05 eV, or 20% of r²SCAN+rVV10's value. RPBE, without dispersion, has the opposite sign to r²SCAN+rVV10.", "zero_point_term_to_add_eV": {"r²SCAN+rVV10": -0.04}}], "rate_constants": {"about": "log₁₀ of rates in s⁻¹ over one saddle at one site, by harmonic transition-state theory. Each takes its method's energies, and r²SCAN+rVV10's quantum vibrations of the atoms that the zero-point terms cover, with those under 50 cm⁻¹ raised to that. The spread is that of the methods with dispersion. It isn't the whole error, since tunnelling, other paths, anharmonic motion and the other atoms' entropy are left out. None is given where a barrier is too low for the theory, or from a molecule that the method binds by under 3kT. They haven't been checked against measurements, and aren't rates of growth or etching.", "tables": [{"of": "From intermediate 1 over saddle 2. In RPBE another saddle or minimum gives a larger rise, so there the step is probably slower.", "rates": [{"celsius": 100, "log10_per_second": {"r²SCAN+rVV10": 8.7, "CCSD(T) on a cluster": 6.4, "HSE06-D3(BJ)": 7.7, "rev-vdW-DF2": 9.1, "RPBE": 9.3, "ωB97M-V on a cluster": 6.7}, "spread_in_decades": 2.7}, {"celsius": 200, "log10_per_second": {"r²SCAN+rVV10": 9.6, "CCSD(T) on a cluster": 7.8, "HSE06-D3(BJ)": 8.8, "rev-vdW-DF2": 9.9, "RPBE": 10.0, "ωB97M-V on a cluster": 8.0}, "spread_in_decades": 2.1}, {"celsius": 300, "log10_per_second": {"r²SCAN+rVV10": 10.2, "CCSD(T) on a cluster": 8.6, "HSE06-D3(BJ)": 9.5, "rev-vdW-DF2": 10.4, "RPBE": 10.5, "ωB97M-V on a cluster": 8.8}, "spread_in_decades": 1.8}, {"celsius": 400, "log10_per_second": {"r²SCAN+rVV10": 10.6, "CCSD(T) on a cluster": 9.3, "HSE06-D3(BJ)": 10.0, "rev-vdW-DF2": 10.7, "RPBE": 10.8, "ωB97M-V on a cluster": 9.4}, "spread_in_decades": 1.4}]}, {"of": "Backwards from the path's end over saddle 2. The molecule can desorb instead, so this doesn't rank gases by how readily they react.", "rates": [{"celsius": 100, "log10_per_second": {"r²SCAN+rVV10": 4.6, "CCSD(T) on a cluster": 1.2, "HSE06-D3(BJ)": 3.7, "rev-vdW-DF2": 5.1, "RPBE": null, "ωB97M-V on a cluster": 1.8}, "spread_in_decades": 3.9}, {"celsius": 200, "log10_per_second": {"r²SCAN+rVV10": 6.1, "CCSD(T) on a cluster": 3.4, "HSE06-D3(BJ)": 5.3, "rev-vdW-DF2": 6.5, "RPBE": null, "ωB97M-V on a cluster": 3.8}, "spread_in_decades": 3.1}, {"celsius": 300, "log10_per_second": {"r²SCAN+rVV10": 7.0, "CCSD(T) on a cluster": 4.8, "HSE06-D3(BJ)": 6.4, "rev-vdW-DF2": 7.3, "RPBE": null, "ωB97M-V on a cluster": 5.2}, "spread_in_decades": 2.5}, {"celsius": 400, "log10_per_second": {"r²SCAN+rVV10": 7.7, "CCSD(T) on a cluster": 5.7, "HSE06-D3(BJ)": 7.1, "rev-vdW-DF2": null, "RPBE": null, "ωB97M-V on a cluster": 6.1}}]}]}, "notes": ["A separate search over sites and conformers found no product of this equation alone that lies more than 0.05 eV below this path's.", "HSE06-D3(BJ)'s exact exchange is on VASP's coarser grid (PRECFOCK = Fast). "], "states": {"about": "All of these are r²SCAN+rVV10's, unless a key names another method. An atom's number is its place in the cell, and a bonded neighbour is any atom within about 1.3 times the sum of the covalent radii, which at a saddle can be a mere contact. Energies count from the surface before the step, with any arriving gas far away. An imaginary wavenumber is from DFT's curvature along a direction that the optimiser's model gave, so its size is roughly a lower limit. Stiff vibrations are the harmonic ones above 1300 cm⁻¹, of the atoms around the reacting bonds alone. A slab's gap and edges are those of the whole thin slab at its k-points, surface states and underside included, so they aren't the material's own. Where a molecule has no bound empty level, its LUMO is a state of its box. The dipole is the whole cell's, and is positive where its positive end is on top. Bader's charges are from VASP's smooth valence density, in basins that critic2 found, and in tests lay up to 0.23 e from those of our DFT code (about 6% of Si's, and 10% of H's). ", "in_order": [{"state": "the surface before the step", "is": "a minimum", "energy_eV": 0.0, "lengths_Å": {"H99–Br102": 3.77, "B101–O96": 3.68, "O98–H99": 0.98, "H97–O98": 2.9, "B101–Br102": 1.94, "O96–H97": 0.96}, "stiff_vibrations_per_cm": [1386, 3498, 3758], "bonded_neighbours_Å": {"O96": "H97 0.96, Si72 1.63", "H97": "O96 0.96", "O98": "H99 0.98, Si74 1.60", "H99": "O98 0.98", "B101": "O100 1.33, Br103 1.90, Br102 1.94", "Br102": "B101 1.94"}, "bader_charges_e": {"O96": -1.44, "H97": 0.65, "O98": -1.51, "H99": 0.71, "B101": 1.97, "Br102": -0.57}, "gap_eV": {"r²SCAN+rVV10": 5.7, "HSE06-D3(BJ)": 6.49}, "band_edges_from_the_vacuum_eV": {"r²SCAN+rVV10": {"highest_filled": -7.95, "lowest_empty": -2.25}, "HSE06-D3(BJ)": {"highest_filled": -8.54, "lowest_empty": -2.05}}, "dipole_e_Å": -0.52}, {"state": "the path's start", "is": "a minimum", "energy_eV": -0.02, "lengths_Å": {"H99–Br102": 2.95, "B101–O96": 2.64, "O98–H99": 0.96, "H97–O98": 1.7, "B101–Br102": 1.95, "O96–H97": 0.98}}, {"state": "saddle 1", "is": "a saddle", "energy_eV": 0.03, "lengths_Å": {"H99–Br102": 2.65, "B101–O96": 2.09, "O98–H99": 0.97, "H97–O98": 1.66, "B101–Br102": 1.98, "O96–H97": 0.99}, "angles_deg": {"O98–H99–Br102": 126, "B101–Br102–H99": 99, "Br102–B101–O96": 101, "H97–O96–B101": 115}, "stiff_vibrations_per_cm": [3273, 3747], "bonded_neighbours_Å": {"O96": "H97 0.99, Si72 1.63", "H97": "O96 0.99", "O98": "H99 0.97, Si74 1.63", "H99": "O98 0.97", "B101": "O100 1.35, Br103 1.94, Br102 1.98", "Br102": "B101 1.98"}, "bader_charges_e": {"O96": -1.51, "H97": 0.72, "O98": -1.46, "H99": 0.67, "B101": 1.98, "Br102": -0.6}, "gap_eV": {"r²SCAN+rVV10": 5.31, "HSE06-D3(BJ)": 6.08}, "dipole_e_Å": -0.7}, {"state": "intermediate 1", "is": "a minimum", "energy_eV": -0.07, "lengths_Å": {"H99–Br102": 2.39, "B101–O96": 1.63, "O98–H99": 0.97, "H97–O98": 1.55, "B101–Br102": 2.05, "O96–H97": 1.02}, "stiff_vibrations_per_cm": [1394, 2733, 3574], "bonded_neighbours_Å": {"O96": "H97 1.02, B101 1.63, Si72 1.69", "H97": "O96 1.02", "O98": "H99 0.97, Si74 1.64", "H99": "O98 0.97", "B101": "O100 1.39, O96 1.63, Br103 2.00, Br102 2.05", "Br102": "B101 2.05"}, "bader_charges_e": {"O96": -1.56, "H97": 0.72, "O98": -1.47, "H99": 0.69, "B101": 2.03, "Br102": -0.59}, "gap_eV": {"r²SCAN+rVV10": 4.77, "HSE06-D3(BJ)": 5.52}, "dipole_e_Å": -0.96}, {"state": "saddle 2", "is": "a saddle", "energy_eV": 0.33, "lengths_Å": {"H99–Br102": 1.63, "B101–O96": 1.42, "O98–H99": 1.28, "H97–O98": 1.0, "B101–Br102": 2.68, "O96–H97": 1.7}, "angles_deg": {"O98–H99–Br102": 165, "B101–Br102–H99": 81, "Br102–B101–O96": 102, "H97–O96–B101": 118}, "stiff_vibrations_per_cm": [1392, 3206], "bonded_neighbours_Å": {"O96": "B101 1.42, Si72 1.65", "H97": "O98 1.00", "O98": "H97 1.00, Si74 1.66", "H99": "Br102 1.63", "B101": "O100 1.37, O96 1.42, Br103 1.95", "Br102": "H99 1.63"}, "bader_charges_e": {"O96": -1.62, "H97": 0.72, "O98": -1.43, "H99": 0.45, "B101": 2.14, "Br102": -0.45}, "gap_eV": {"r²SCAN+rVV10": 4.95, "HSE06-D3(BJ)": 5.68}, "dipole_e_Å": -1.01}, {"state": "the path's end", "is": "a minimum", "energy_eV": -0.23, "lengths_Å": {"H99–Br102": 1.44, "B101–O96": 1.37, "O98–H99": 2.06, "H97–O98": 0.97, "B101–Br102": 5.2, "O96–H97": 1.93}, "stiff_vibrations_per_cm": [1345, 2433, 3672], "bonded_neighbours_Å": {"O96": "B101 1.37, Si72 1.66", "H97": "O98 0.97", "O98": "H97 0.97, Si74 1.61", "H99": "Br102 1.44", "B101": "O100 1.35, O96 1.37, Br103 1.92", "Br102": "H99 1.44"}, "bader_charges_e": {"O96": -1.61, "H97": 0.72, "O98": -1.5, "H99": 0.21, "B101": 2.21, "Br102": -0.21}, "gap_eV": {"r²SCAN+rVV10": 5.58, "HSE06-D3(BJ)": 6.38}, "dipole_e_Å": -0.75}, {"state": "the surface after the step", "is": "a minimum", "lengths_Å": {"B101–O96": 1.37, "H97–O98": 0.96, "O96–H97": 1.94}, "stiff_vibrations_per_cm": [1360, 3735], "bonded_neighbours_Å": {"O96": "B101 1.37, Si72 1.66", "H97": "O98 0.96", "O98": "H97 0.96, Si74 1.60", "B101": "O100 1.35, O96 1.37, Br103 1.93"}, "bader_charges_e": {"O96": -1.61, "H97": 0.69, "O98": -1.49, "B101": 2.21}, "gap_eV": {"r²SCAN+rVV10": 5.83, "HSE06-D3(BJ)": 6.69}, "band_edges_from_the_vacuum_eV": {"r²SCAN+rVV10": {"highest_filled": -7.97, "lowest_empty": -2.14}, "HSE06-D3(BJ)": {"highest_filled": -8.64, "lowest_empty": -1.95}}, "dipole_e_Å": -0.7}, {"state": "the leaving gas", "is": "a molecule of HBr", "lengths_Å": {"H99–Br102": 1.42}, "stiff_vibrations_per_cm": [2647], "bonded_neighbours_Å": {"H99": "Br102 1.42", "Br102": "H99 1.42"}, "bader_charges_e": {"H99": 0.13, "Br102": -0.13}, "homo_lumo_gap_eV": {"r²SCAN+rVV10": 6.78, "HSE06-D3(BJ)": 7.31}}]}, "structures": {"about": "Positions in Å of the reacting groups and the atoms that hold them, with the vacuum along +z. The slab is periodic in its plane, so two bonded atoms may be printed a cell apart. The minima and saddles are r²SCAN+rVV10's.", "the path's start": "Si72 8.24 6.42 14.72; Si74 7.44 1.81 14.85; O96 8.46 5.10 15.60; H97 7.82 4.38 15.74; O98 7.31 2.81 16.13; H99 7.80 2.58 16.93; O100 11.27 5.34 15.87; B101 10.67 5.13 17.04; Br102 10.54 3.30 17.72; Br103 10.12 6.52 18.22", "saddle 1": "Si72 8.27 6.45 14.70; Si74 7.43 1.84 14.83; O96 8.58 5.12 15.59; H97 7.95 4.37 15.74; O98 7.30 2.88 16.07; H99 7.74 2.65 16.90; O100 11.15 5.39 15.87; B101 10.25 5.14 16.84; Br102 10.22 3.30 17.58; Br103 9.71 6.52 18.11", "saddle 2": "Si72 8.28 6.56 14.69; Si74 7.47 1.85 14.78; O96 8.58 5.26 15.67; H97 7.64 3.85 15.84; O98 7.50 2.89 16.07; H99 8.52 2.78 16.83; O100 10.93 5.55 15.96; B101 9.69 5.43 16.54; Br102 9.95 2.98 17.60; Br103 9.33 6.33 18.23", "the path's end": "Si72 8.29 6.50 14.70; Si74 7.35 1.86 14.83; O96 8.64 5.17 15.62; H97 7.56 3.66 16.15; O98 7.23 2.75 16.16; H99 7.95 1.47 17.60; O100 11.01 5.47 15.81; B101 9.85 4.93 16.24; Br102 8.53 0.30 18.22; Br103 9.91 3.81 17.79"}, "run_times": ["search for the lowest product with the learned potential PET-MAD and D3(BJ), 2 runs (103 to 105 atoms): 312 to 719 s each on 16 vCPUs (AMD EPYC, Intel Xeon).", "first guesses at the step's saddles with the learned potential PET-MAD and D3(BJ), 2 runs (103 to 105 atoms): 436 to 757 s each on 16 vCPUs (AMD EPYC).", "relaxations with a learned potential, and not DFT, 2 runs (101 to 103 atoms): 21 to 47 s each on one shared H100.", "checks of the proposed structures with the learned potential PET-MAD and D3(BJ), 3 runs (103 to 105 atoms): 39 to 132 s each on 8 vCPUs (AMD EPYC, Intel Xeon).", "search for the step's paths with the learned potential PET-MAD and D3(BJ) (103 atoms): 5,541 s on 16 vCPUs (AMD EPYC).", "searches for saddles and their ends with a learned potential, and not DFT, 3 runs (103 atoms): 16 to 167 s each on one shared H100.", "single points of a molecule or a capped cluster in HSE06-D3(BJ), ωB97M-V, r²SCAN+rVV10, in a triple-zeta basis, in PySCF, 7 runs (2 to 17 atoms): 10 to 124 s each on 8 vCPUs (AMD EPYC).", "CCSD(T) of a molecule or a capped cluster in a triple-zeta basis, with MP2 in a quadruple-zeta one, in PySCF, 6 runs (15 to 17 atoms): 242 to 1,005 s each on 16 vCPUs (AMD EPYC, Intel Xeon).", "CCSD(T) of a molecule or a capped cluster in a triple-zeta basis, with MP2 in a quadruple-zeta one, in PySCF (2 atoms): 10 s on 8 vCPUs (AMD EPYC)."]}